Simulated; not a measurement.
{"formula": "C18H15CrNO3", "space_group": "P-1", "property": "point defect", "of": {"defect": "Cl on O's site", "site": ["O", "2i", 0.4058, 0.0954, 0.0324]}, "method": {"name": "HSE06 supercell at one k-point, with the atoms held where r²SCAN+rVV10 left them after a search in PBEsol, and corrected for its size", "program": "VASP 6.6.1, with our DFT code for the band gap and the permittivities, and pydefect 0.10.1 for the correction"}, "notes": ["Only the nearest neighbours are listed, so longer bonds may be left out.", "In such a compound of Cr, HSE06's gap may be too wide as well as too narrow, and the levels' depths err with it.", "The remaining notes are on the crystal's structure and ground state.", "In a crystal of molecules, the gap in r²SCAN+rVV10 was typically 35 to 45% narrower than by G₀W₀ in our tests."], "caution": "Some of these results are doubtful; see the notes after them.", "structure": {"cell": {"a": 7.853, "b": 10.054, "c": 10.762, "alpha": 92.39, "beta": 110.73, "gamma": 107.06}, "sites": [["N", "2i", 0.0404, 0.3791, 0.2054], ["H", "2i", 0.0699, 0.9368, 0.4097], ["H", "2i", 0.0721, 0.1541, 1.0163], ["H", "2i", 0.1019, 0.6754, 0.0205], ["H", "2i", 0.0969, 0.0255, 0.8231], ["H", "2i", 0.117, 0.8557, 0.6132], ["H", "2i", 0.1569, 0.3247, 0.576], ["H", "2i", 0.1826, 0.8096, 0.8476], ["H", "2i", 0.2481, 0.7647, 0.449], ["H", "2i", 0.2201, 0.5085, 0.0619], ["H", "2i", 0.2597, 0.559, 0.7944], ["H", "2i", 0.2844, 0.3914, 0.8501], ["H", "2i", 0.35, 0.5381, 0.519], ["H", "2i", 0.4333, 0.6547, 0.3543], ["H", "2i", 0.4261, 0.6616, 0.1187], ["H", "2i", 0.4201, 0.3746, 0.2122], ["Cr", "2i", 0.292, 0.9383, 0.2351], ["C", "2i", 0.0058, 0.1729, 0.9147], ["C", "2i", 0.0201, 0.1004, 0.8066], ["C", "2i", 0.0285, 0.7603, 0.6321], ["C", "2i", 0.0636, 0.7353, 0.7633], ["C", "2i", 0.0733, 0.8768, 0.3253], ["C", "2i", 0.0955, 0.7295, 0.1069], ["C", "2i", 0.1221, 0.3393, 0.4718], ["C", "2i", 0.1744, 0.7801, 0.3476], ["C", "2i", 0.1859, 0.4744, 0.3056], ["C", "2i", 0.1878, 0.7059, 0.238], ["C", "2i", 0.2308, 0.4587, 0.4404], ["C", "2i", 0.3004, 0.6036, 0.2661], ["C", "2i", 0.359, 0.0306, 0.1084], ["C", "2i", 0.3459, 0.4902, 0.82], ["C", "2i", 0.3534, 0.5651, 0.1482], ["C", "2i", 0.3786, 0.1107, 0.3365], ["C", "2i", 0.468, 0.075, 0.6944], ["C", "2i", 0.4789, 0.4748, 0.1829], ["O", "2i", 0.3164, 0.0875, 0.6493], ["O", "2i", 0.4058, 0.0954, 0.0324], ["O", "2i", 0.434, 0.2221, 0.4]], "relaxed_in": "r²SCAN+rVV10", "starting_structure": "a measured one from the Crystallography Open Database"}, "values": {"host_band_gap_eV": 3.98, "stable_charges": [1, 0, -1], "transition_levels": [{"charges": "+1/0", "above_valence_band_eV": 1.63, "below_conduction_band_eV": 2.35}, {"charges": "0/-1", "above_valence_band_eV": 3.63, "below_conduction_band_eV": 0.35}]}, "ground_state": {"method": "r²SCAN+rVV10", "program": "our DFT code", "energy_above_hull_meV_per_atom": 273, "magnetic_order": "none"}, "notes_on_the_results": {"notes": ["Charges from +1 to −1 were calculated, in a supercell of 152 atoms whose images lie 10.8 Å apart. There, at one mean-value k-point, away from Γ, VASP relaxed twelve defect structures with PBEsol, and then, with r²SCAN+rVV10, the best at each charge that the defect held. A relaxation stops, often at its first step in the second functional, once it is predicted to gain under 4 meV more in the first or 8 meV in the second, and that gain is counted. One that runs out of steps may have up to 50 meV left. The size correction (after Kumagai and Oba) uses a static permittivity of 3.2 to 3.6 by axis. Of three sites it is on the one that is lowest at a charge of +1, by 0.16 and 0.18 eV in PBEsol. Its other charges were started only there, and on another site its levels may differ.", "VASP then ran HSE06 on three of the defect's structures and on the perfect cell, with the atoms held. Those are the states that were stable in r²SCAN or might become so, and the hybrid hasn't tested any other charge. The valence-band top is the perfect cell's highest level, moved by r²SCAN's step from its k-point to the true top, and the gap of 4.0 eV is HSE06's by our DFT code.", "As the Fermi level rises through the gap, the defect's charge goes from +1 to 0, then −1. (+1/0) lies 1.63 eV above the valence-band top and 2.35 eV below the conduction-band bottom. (0/−1) lies 3.63 eV above the valence-band top and 0.35 eV below the conduction-band bottom.", "Counting from the valence-band top, the study from r²SCAN+rVV10's energies, in the same gap, has (+1/0) at 1.51 eV; (0/−1) at 3.41 eV.", "At a charge of +1, it has 1 C at 1.61 Å, where O had 1 C at 1.16 Å, and lies 0.5 Å off the site. At a charge of 0, with one unpaired electron and 80% of the atoms' spin on one Cr and one C, it has 1 C at 1.69 Å, where O had 1 C at 1.16 Å, and lies 0.6 Å off the site. At a charge of −1, it has 1 C at 1.89 Å, where O had 1 C at 1.16 Å, and lies 0.6 Å off the site.", "At a charge of +1, HSE06 leaves a force of 1.0 eV/Å, net of any in the perfect cell, on an atom, so that state might gain up to some tenths of an eV by relaxing.", "The remaining notes are on the crystal's structure and ground state.", "Its volume ends 5% smaller than in the measured structure from which it began. The calculation leaves out thermal and zero-point expansion."], "on_the_method": {"known_error": "Twenty donors' levels were 0.13 eV from measured ones on average, but the eight deeper than 0.1 eV were 0.3 off and the worst 1.2."}}, "run_times": {"this_property": ["Our DFT code, r²SCAN single point, 2 runs (76 atoms): 13 s (18 k-points) and 30 s (60 k-points) on 16 vCPUs (Intel Xeon).", "Our DFT code, r²SCAN single point with band energies, 3 runs (76 atoms): from 33 s (18 k-points, bands at 30 k-points) to 82 s (18 k-points, bands at 96 k-points) on 16 vCPUs (Intel Xeon), summing to 2.5 min.", "Our DFT code, HSE06 single point with band energies (76 atoms, 12 k-points, bands at 2 k-points): 4.7 min on 32 vCPUs (Intel Xeon).", "Our DFT code, r²SCAN DFPT Γ-point phonons, permittivity and Born charges with their ground state (76 atoms, 18 k-points, further k-points of its own for the field's response): 5.8 min on 16 vCPUs (Intel Xeon).", "pydefect, finite-size charge corrections, 14 runs: 2 to 4 s each on 4 vCPUs, summing to 34 s.", "Its runs, timed or not, include those on the perfect crystal, and the semilocal search for the defect's structures."]}}